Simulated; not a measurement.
{"title": "On bare amorphous Al₂O₃, WF₆ converts the oxide: one Al atom leaves with F ligands, and the rest of the reagent stays", "sort": "conversion", "process": "A model of a step in thermal atomic layer etching. Materials and reagents are varied systematically, so this pair needn't be a known or workable etch.", "surface": "bare amorphous Al₂O₃. The reacting atom is one of the top Al atoms, chosen for its low coordination. It starts with 3 O as neighbours.", "notation": "Each energy is that of its equation's right side less the left, so it's negative where energy is released. What isn't in square brackets is a gas.", "series": [{"series": "On oxides, WF₆ converts the oxide: a metal atom leaves with F ligands, and the rest of the reagent stays", "what_changes": "the surface", "here": "bare amorphous Al₂O₃"}, {"series": "On bare amorphous Al₂O₃, a reagent converts the oxide: one Al atom leaves with F ligands, and the rest of the reagent stays", "what_changes": "the reagent", "here": "WF₆"}], "method": {"slab": "The slab was cut from a glass that the learned potential PET-MAD-S 1.6 quenched from the melt, and that r²SCAN+rVV10 relaxed to zero stress. Its lower part is held, and carries three split water molecules. That potential placed the water, and annealed the slab, and r²SCAN+rVV10 then chose among several forms. For this record DFT relaxed all but the 52 held atoms of the slab's 99 (Al₃₆H₆O₅₇), in a periodic cell of 10.36 by 10.70 Å at 90° (1.11 nm²) that is 30 Å high.", "dft": "Plane-wave PAW DFT in our DFT code, with a cutoff of 570 eV (around which the plane waves fade out), the Γ point alone, Gaussian smearing of 0.02 eV and a dipole correction. Each gas is one molecule in a box, at the same cutoff. Structures were converged on r²SCAN+rVV10's own forces, to 0.03 eV/Å unless a doubt says otherwise, by our optimiser, in which a learned potential only chooses the next point. Each energy is then a single point with a search for lower electronic states, magnetic ones included. The values in HSE06-D3(BJ), rev-vdW-DF2, RPBE and ωB97M-V are such single points on r²SCAN+rVV10's structures, and not those methods' own minima or saddles. RPBE has no dispersion term, so can put a state that dispersion binds, as it does a large adsorbed molecule, far too high.", "search": "Each changed surface was searched with the potential PET-MAD-S 1.6, learned from r²SCAN without spin, with D3(BJ) added, in 480 relaxations from random starts, short hot dynamics, ligands placed anew and hops of anions. Only forms in which every ligand is whole and bonded to some metal atom or the new centre, and no other metal atom has moved by over 1.6 Å, were counted. Those counts include a deeper search, from new starts and with more moves of anions, for the surface with 1 W in place of its Al atom, and 3 F adsorbed. Molecules' shapes and spins were searched with the learned potential OrbMol-v2. DFT relaxed the lowest one or few of each, and its own lowest is given. A lower form may exist."}, "known_errors": ["This sort of step hasn't been checked against measurements on surfaces.", "A search with twice the effort and another seed led DFT to a form of one of the changed surfaces over 0.1 eV lower in 11 of 46 repeated cases (by up to 1.33 eV). Those repeats were made without any deeper search. On halides, slabs with 1.5 to 2.1 times the atoms changed 12 cases' energies by 0.076 eV on average (2.1% of their mean size), and by at most 0.22. VASP, on the same structures and where it found the same total moments, changed 26 cases' energies by 0.035 eV on average (1.3% of their mean size), and by at most 0.18. A finer k-mesh changed 24 cases' energies by 0.007 eV on average (0.2% of their mean size), and by at most 0.08.", "With two or more ligands on the atom, one search alone can miss a far lower form. ", "Molecules and crystals passed our check of the changes between like cases, against measured or tabulated enthalpies, which include the vibrations that these energies lack. r²SCAN+rVV10's mean errors, with their shares of the enthalpies' mean size, were 0.17 eV (5%) for 19 sublimations of halides, 0.10 eV (9%) for 13 gaseous dimers and adducts, 0.31 eV (33%) for 9 gas reactions that each exchange two to four F for Cl (half of it from InF₃ alone) and 0.33 eV (35%) for 4 reactions that form gaseous acetylacetonates. In the first two groups its values mostly lie above the enthalpies. On r²SCAN+rVV10's structures the four shares were 4, 8, 50 and 52% in HSE06-D3(BJ); 11, 10, 39 and 46% in rev-vdW-DF2; 43, 42, 41 and 53% in RPBE; 4, 5, 35 and 24% in ωB97M-V.", "Energies are electronic ones, extrapolated to no smearing, with no zero-point, thermal or entropy terms and no spin–orbit coupling. They hold for this slab and coverage, and the slab's size wasn't varied for this case.", "These are differences between minima. No barrier was calculated, nor any decomposition of the ligands, and each gas is the one written molecule, though some would condense or form larger ones.", "A conversion counts from the free reagent and the bare surface, so it includes the binding of all that stays. The merely adsorbed reagent may lie far lower, so a negative value doesn't show that the oxide is etched."], "doubts": ["This is one patch of 1.1 nm² of one glass, whose sites differ from each other and from other patches'."], "values": [{"quantity": "energy of the conversion", "definition": "[the starting surface] + WF₆ → [the surface with 1 W in place of its Al atom, and 3 F adsorbed] + AlF₃", "eV": {"r²SCAN+rVV10": -2.95, "HSE06-D3(BJ)": -3.26, "rev-vdW-DF2": -2.89, "RPBE": -2.7, "ωB97M-V": -3.17}, "agreement": "The 4 methods with dispersion agree on the sign, and span 0.37 eV, or 13% of r²SCAN+rVV10's value. RPBE, without dispersion, has the same sign as r²SCAN+rVV10."}], "notes": ["In the converted surface, 1 of the surface's own O has changed site. That state's energy includes this, on which the methods can differ much."], "states": {"about": "All of these are r²SCAN+rVV10's, unless a key names another method. An atom's number is its place in the cell, and a bonded neighbour is any atom within about 1.3 times the sum of the covalent radii. A slab's gap and edges are those of the whole thin slab at its k-points, surface states and underside included, so they aren't the material's own. Where a molecule has no bound empty level, its LUMO is a state of its box. The dipole is the whole cell's, and is positive where its positive end is on top. Numbers differ from state to state. Positions are those of the reacting atom, its ligands and their bonded neighbours, or of the atoms around a vacancy, with the vacuum along +z.", "each": [{"state": "the starting surface", "formula": "Al₃₆H₆O₅₇", "bonded_neighbours_Å": {"Al88": "O71 1.67, O82 1.67, O61 1.76"}, "bonds_that_tie_it_to_the_surface_Å": {"Al88": [1.67, 1.67, 1.76]}, "bader_charges_e": {"Al88": 2.54}, "gap_eV": {"r²SCAN+rVV10": 4.33, "HSE06-D3(BJ)": 5.39}, "band_edges_from_the_vacuum_eV": {"r²SCAN+rVV10": {"highest_filled": -7.2, "lowest_empty": -2.87}, "HSE06-D3(BJ)": {"highest_filled": -8.03, "lowest_empty": -2.64}}, "dipole_e_Å": -0.65}, {"state": "WF₆", "formula": "WF₆", "bonded_neighbours_Å": {"W1": "F2 1.84, F3 1.84, F7 1.84, F5 1.84, F4 1.84, F6 1.84"}, "bader_charges_e": {"W1": 3.51, "F7": -0.58}}, {"state": "the surface with 1 W in place of its Al atom, and 3 F adsorbed", "formula": "Al₃₅WH₆O₅₇F₃", "other_starts_relaxed_by_dft_lie_higher_by_eV": [0.06, 0.74, 0.9], "bonded_neighbours_Å": {"W99": "O89 1.69, O71 1.82, O82 1.84, O61 2.11, F102 1.86"}, "bonds_that_tie_it_to_the_surface_Å": {"W99": [1.82, 1.84, 2.11]}, "ligands'_bonds_to_metal_atoms_Å": ["F: F100–Al75 1.83, F100–Al84 1.97", "F: F101–Al75 1.74, F101–Al88 1.92", "F: F102–W99 1.86"], "bader_charges_e": {"W99": 3.09, "F100": -0.91, "F101": -0.91, "F102": -0.63, "sum over the ligands": -2.45}, "gap_eV": {"r²SCAN+rVV10": 3.89, "HSE06-D3(BJ)": 5.12}, "band_edges_from_the_vacuum_eV": {"r²SCAN+rVV10": {"highest_filled": -7.74, "lowest_empty": -3.85}, "HSE06-D3(BJ)": {"highest_filled": -8.6, "lowest_empty": -3.49}}, "dipole_e_Å": -0.84}, {"state": "AlF₃", "formula": "AlF₃", "bonded_neighbours_Å": {"Al1": "F4 1.63, F3 1.63, F2 1.63"}, "bader_charges_e": {"Al1": 2.6, "F2": -0.87, "F3": -0.87, "F4": -0.87}, "homo_lumo_gap_eV": {"r²SCAN+rVV10": 8.18, "HSE06-D3(BJ)": 9.33}}]}, "run_times": ["r²SCAN+rVV10 relaxation in our DFT code, with the learned potential PET-MAD choosing the steps, 5 runs (99 to 102 atoms): 43 to 83 s each on 16 vCPUs (AMD EPYC, Intel Xeon).", "r²SCAN+rVV10 single point in our DFT code, with a search for lower electronic states, 5 runs (99 to 102 atoms): 60 to 157 s each on 16 vCPUs (AMD EPYC, AMD EPYC 9755, Intel Xeon).", "search for low forms with the learned potential PET-MAD and D3(BJ), 4 runs (101 to 102 atoms): 1,778 to 3,768 s each on 16 vCPUs (AMD EPYC).", "search for low forms with the learned potential PET-MAD and D3(BJ), 2 runs (99 atoms): 2,168 to 2,262 s each on 32 vCPUs (AMD EPYC).", "rev-vdW-DF2 single point in our DFT code, with a search for lower electronic states, 2 runs (99 to 102 atoms): 41 to 54 s each on 16 vCPUs (AMD EPYC).", "RPBE single point in our DFT code, with a search for lower electronic states, 2 runs (99 to 102 atoms): 29 to 36 s each on 16 vCPUs (AMD EPYC).", "HSE06-D3(BJ) single point in our DFT code, with a search for lower electronic states (99 atoms): 18 s on one H200.", "ωB97M-V single point in our DFT code, with a search for lower electronic states (99 atoms): 24 s on one H200.", "search for a molecule's low forms with the learned potential OrbMol-v2, 2 runs (4 to 7 atoms): 21 to 25 s each on 8 vCPUs (AMD EPYC).", "r²SCAN+rVV10 relaxation of a molecule in our DFT code, with the learned potential OrbMol-v2 choosing the steps, 2 runs (4 to 7 atoms): 13 to 17 s each on 16 vCPUs (AMD EPYC).", "r²SCAN+rVV10 single point of a molecule in our DFT code, with a search for lower electronic states, 2 runs (4 to 7 atoms): 29 to 41 s each on 8 vCPUs (AMD EPYC).", "rev-vdW-DF2 single point of a molecule in our DFT code, with a search for lower electronic states, 2 runs (4 to 7 atoms): 18 to 24 s each on 8 vCPUs (AMD EPYC).", "RPBE single point of a molecule in our DFT code, with a search for lower electronic states, 2 runs (4 to 7 atoms): 10 to 15 s each on 8 vCPUs (AMD EPYC).", "HSE06-D3(BJ) single point of a molecule in our DFT code, with a search for lower electronic states (7 atoms): 8 s on one H200.", "ωB97M-V single point of a molecule in our DFT code, with a search for lower electronic states (7 atoms): 12 s on one H200.", "HSE06-D3(BJ) single point in our DFT code, with a search for lower electronic states (102 atoms): 193 s on 16 vCPUs (AMD EPYC).", "ωB97M-V single point in our DFT code, with a search for lower electronic states (102 atoms): 843 s on 16 vCPUs (Intel Xeon).", "HSE06-D3(BJ) single point of a molecule in our DFT code, with a search for lower electronic states (4 atoms): 20 s on 8 vCPUs (AMD EPYC).", "ωB97M-V single point of a molecule in our DFT code, with a search for lower electronic states (4 atoms): 63 s on 8 vCPUs (AMD EPYC)."]}